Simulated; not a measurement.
{"formula": "Cs2NaAsO4", "space_group": "P2_1/m", "property": "dielectric response", "method": {"name": "r²SCAN perturbation theory, at 0 K", "program": "dft", "known_error": "In our tests against measurements, in r²SCAN, electronic permittivities of main-group and closed-shell compounds were typically 4% too high (65 crystals), and static ones under 20 were 4% off (85, mostly measured at room temperature)."}, "notes": ["The indices and the reflectance, at normal incidence, hold well below the gap and above the vibrations, and the polarisability is by Clausius and Mossotti's relation. A single permittivity is a mean over directions, and the single index and the reflectance follow from the mean electronic permittivity. The principal indices are listed lowest first, and the birefringence is their spread.", "Tensors have x along a and y in the plane of a and b, and a Born tensor is that of the atom at its site's listed position, with a row for each direction of the field. An element's sites are numbered in the structure's order.", "The listed frequencies are harmonic, at Γ and transverse, with each degenerate set given once. Stability away from Γ wasn't calculated.", "The remaining notes are on the crystal's structure and ground state.", "The gap in r²SCAN is typically 20 to 30% too narrow, by our tests."], "structure": {"cell": {"a": 6.052, "b": 6.158, "c": 8.29, "beta": 92.25}, "sites": [["Cs", "2e", 0.1639, 0.25, 0.1878], ["Cs", "2e", 0.7017, 0.25, 0.4934], ["Na", "2e", 0.6389, 0.25, 0.9775], ["As", "2e", 0.2132, 0.25, 0.7613], ["O", "2e", 0.2023, 0.25, 0.5567], ["O", "2e", 0.9526, 0.25, 0.8306], ["O", "4f", 0.3543, 0.0283, 0.8325]], "relaxed_in": "r²SCAN", "starting_structure": "a measured one from the Crystallography Open Database"}, "values": {"static_permittivity": 7.95, "electronic_permittivity": 2.75, "ionic_permittivity": 5.19, "refractive_index": 1.66, "principal_refractive_indices": [1.653, 1.657, 1.667], "birefringence": 0.014, "reflectance_below_the_gap": 0.061, "electronic_polarisability_Å3_per_formula_unit": 13.6, "static_permittivity_tensor": [[8.6, 0, 0.01], [0, 7.73, 0], [0.01, 0, 7.5]], "electronic_permittivity_tensor": [[2.73, 0, -0.01], [0, 2.74, 0], [-0.01, 0, 2.77]], "born_charges_e": [{"site": "Cs1", "mean": 1.36, "tensor": [[1.19, 0, 0.02], [0, 1.4, 0], [0.05, 0, 1.49]]}, {"site": "Cs2", "mean": 1.3, "tensor": [[1.38, 0, 0.06], [0, 1.32, 0], [0.06, 0, 1.22]]}, {"site": "Na", "mean": 1.15, "tensor": [[1.2, 0, 0.05], [0, 1.08, 0], [0.02, 0, 1.16]]}, {"site": "As", "mean": 2.93, "tensor": [[2.86, 0, -0.04], [0, 2.94, 0], [-0.08, 0, 2.99]]}, {"site": "O1", "mean": -1.71, "tensor": [[-1.48, 0, -0.01], [0, -1.41, 0], [0.01, 0, -2.25]]}, {"site": "O2", "mean": -1.7, "tensor": [[-2.11, 0, 0.23], [0, -1.43, 0], [0.23, 0, -1.56]]}, {"site": "O3", "mean": -1.67, "tensor": [[-1.52, 0.34, -0.15], [0.42, -1.96, 0.24], [-0.14, 0.19, -1.53]]}], "infrared_active_frequencies_cm-1": [60, 60, 78, 83, 85, 97, 113, 117, 152, 191, 213, 224, 297, 327, 372, 378, 395, 772, 794, 798, 800], "permittivity_that_each_adds": [0.6, 0.0, 0.36, 0.52, 0.78, 0.91, 0.15, 0.21, 0.07, 0.25, 0.39, 0.17, 0.0, 0.0, 0.17, 0.2, 0.14, 0.1, 0.08, 0.04, 0.05], "other_optical_frequencies_cm-1": [41, 44, 51, 66, 70, 78, 93, 98, 111, 134, 144, 150, 192, 210, 215, 304, 327, 380, 395, 400, 789, 795, 796, 814], "highest_polar_longitudinal_frequency_cm-1": 836}, "ground_state": {"method": "r²SCAN", "program": "dft", "energy_above_hull_meV_per_atom": 0, "magnetic_order": "none"}, "notes_on_the_results": {"notes": ["Of the 5.19 that the ions add to the mean permittivity, 0.91 comes from the vibration at 97 cm⁻¹ (kinetic energy 41% Cs, 27% As and 25% O), 0.78 from that at 85 cm⁻¹ (35% O, 33% Cs, 22% As and 10% Na) and 0.60 from that at 60 cm⁻¹ (87% Cs). The polar vibrations' mean frequency, weighted by what each adds and taken over inverse squares, is 97 cm⁻¹.", "The lowest optical vibration's kinetic energy is 87% Cs, and the highest one's 81% O and 19% As.", "The structure's symmetry forbids piezoelectricity."]}, "run_times": {"this_property": ["r²SCAN DFPT Γ-point phonons, permittivity and Born charges with their ground state (16 atoms, 36 k-points, further k-points of its own for the field's response): 30 s on 16 vCPUs (AMD EPYC)."]}}